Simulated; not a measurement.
{"formula": "CeTe3", "space_group": "Cmcm", "property": "a calculation that gave no result", "of": "relaxed structure and ground state", "method": {"name": "OFR2", "program": "VASP 6.6.1", "in_general": "The crystal is relaxed with density functional theory in VASP, a plane-wave PAW code, using OFR2, a meta-GGA functional that takes the density's Laplacian in place of the orbitals' kinetic energy, with spin. DFT starts from a learned potential's guess (PET-MAD or PET-OMat) where that lies near the starting structure, and from the starting structure too where the guess goes far. A few collinear magnetic orders are tried wherever a moment survives, and the relaxation keeps the starting symmetry unless such an order lowers it. All this is at 0 K, for perfectly ordered crystals, without zero-point energy, spin–orbit coupling, a Hubbard U or long-range dispersion forces. VASP gives the energies, forces and stresses, and our own optimiser moves the atoms and the cell, with the stress corrected for the finite cutoff. In our tests 14 of 17 magnets with up to four atoms gave a result, for 4 to 38 core-hours each, and most larger ones hadn't after three hours on 16 CPUs. Its stress missed its energy's slope by enough to move the volumes of elemental H, Mn and Fe by 4 to 5%, and its forces on Zr were noisy by up to 0.08 eV/Å. Two elements that it doesn't take here converged in it to energies that seem too low by over 0.1 eV per atom, and a compound could do the same."}, "notes": ["Its times may leave out other runs that it had begun."], "structure": {"relaxed_in": null, "starting_structure": "a calculated one from the Materials Project", "before_relaxation": {"space_group": "Cmcm", "cell": {"a": 4.391, "b": 26.255, "c": 4.393}, "sites": [["Ce", "4c", 0, 0.1689, 0.25], ["Te", "4c", 0, 0.2951, 0.25], ["Te", "4c", 0, 0.5741, 0.25], ["Te", "4c", 0, 0.9261, 0.25]]}}, "notes_on_the_results": {"notes": ["The electrons did not reach self-consistency."]}, "run_times": {"this_calculation": ["VASP, OFR2 single point (8 atoms, 20 k-points, spin-polarised, light settings): 2.9 min on 4 vCPUs (AMD EPYC).", "The learned potential PET-OMat, finite-difference Hessian to precondition DFT's relaxation (8 atoms): 18 s on 4 vCPUs (Intel Xeon).", "VASP, OFR2 relaxation, with its SCF unconverged, 2 runs (8 atoms, 96 k-points, spin-polarised): 77 to 90 min each on 16 vCPUs.", "VASP, check of an input that wasn't run, unfinished: 2 s on 16 vCPUs (Intel Xeon).", "Together these used 45 vCPU-hours."]}}